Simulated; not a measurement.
{"formula": "Y4Hf3O12", "space_group": "P-1", "property": "point defect", "of": {"defect": "Cl on O's site", "site": ["O", "2i", 0.476, 0.1161, 0.4106]}, "method": {"name": "r²SCAN supercell at one k-point, searched from several starting structures in PBEsol, corrected for its size, and set against HSE06's band edges", "program": "VASP 6.6.1, with our DFT code for the band edges and the permittivity, and pydefect 0.10.1 for the correction"}, "notes": ["The remaining notes are on the crystal's structure and ground state.", "The gap in r²SCAN is typically 20 to 30% too narrow, by our tests."], "caution": "Some of these results are doubtful; see the notes after them.", "structure": {"cell": {"a": 6.336, "b": 6.432, "c": 12.714, "alpha": 99.26, "beta": 99.21, "gamma": 99.31}, "sites": [["Y", "2i", 0.1139, 0.1332, 0.4016], ["Y", "2i", 0.1909, 0.3888, 0.6822], ["Y", "2i", 0.2045, 0.3902, 0.1815], ["Y", "2i", 0.358, 0.6951, 0.9483], ["Hf", "2i", 0.1073, 0.1426, 0.9055], ["Hf", "2i", 0.3525, 0.6708, 0.4476], ["Hf", "2i", 0.4911, 0.9929, 0.7467], ["O", "2i", 0.0647, 0.8337, 0.9622], ["O", "2i", 0.0698, 0.4129, 0.8426], ["O", "2i", 0.0916, 0.8182, 0.4615], ["O", "2i", 0.0952, 0.4338, 0.343], ["O", "2i", 0.1796, 0.0545, 0.7165], ["O", "2i", 0.1851, 0.0328, 0.2039], ["O", "2i", 0.3132, 0.402, 0.028], ["O", "2i", 0.3287, 0.423, 0.534], ["O", "2i", 0.4223, 0.076, 0.9046], ["O", "2i", 0.4263, 0.7005, 0.2944], ["O", "2i", 0.4273, 0.6835, 0.7783], ["O", "2i", 0.476, 0.1161, 0.4106]], "relaxed_in": "r²SCAN", "starting_structure": "a guess, made by putting other elements into another crystal's structure, and relaxing or resizing it with learned potentials"}, "values": {"host_band_gap_eV": 6.12, "stable_charges": null, "transition_levels": [{"charges": "+1/0", "above_valence_band_eV": null, "below_conduction_band_eV": null}, {"charges": "0/-1", "above_valence_band_eV": null, "below_conduction_band_eV": null}], "formation_energy_with_fermi_level_at_valence_band_top_eV": {"+1": -2.25, "0": null, "-1": 7.58}, "formation_energy_with_fermi_level_in_mid_gap_eV": 0.81, "growth_for_these_energies": {"favours_the_defect": "most", "chemical_potentials_from_elements_at_0_K_eV": {"Cl": -3.46, "O": -5.73}, "in_equilibrium_with": ["solid Y₂Hf₄O₁₁ from our own calculations", "solid Hf₆O (structure by analogy)", "solid YOCl from the Materials Project"]}, "unpaired_electrons": {"+1": 0, "0": 1, "-1": 0}}, "ground_state": {"method": "r²SCAN", "program": "our DFT code", "energy_above_hull_meV_per_atom": 10, "magnetic_order": "none"}, "notes_on_the_results": {"notes": ["Charges from +1 to −3 were calculated, in a supercell of 114 atoms whose images lie 9.7 Å apart. There, at one mean-value k-point, away from Γ, VASP relaxed 21 defect structures with PBEsol, and then, with r²SCAN, the best at each charge that the defect held. A relaxation stops, often at its first step in the second functional, once it is predicted to gain under 4 meV more in the first or 8 meV in the second, and that gain is counted. One that runs out of steps may have up to 50 meV left. The size correction (after Kumagai and Oba) uses a static permittivity of 17 to 21 by axis. Of three sites it is on the one that is lowest at a charge of +1, by 0.19 and 0.49 eV in PBEsol. Its other charges were started only there, and on another site its levels may differ. Of the twelve sites that O has, only three were calculated.", "Aligned by the mean electrostatic potential, HSE06's valence-band top lies 0.73 eV below r²SCAN's, and its conduction-band bottom 0.34 eV above r²SCAN's, whose gap is 5.05 eV with the supercell's settings. These values leave out spin–orbit coupling, which hardly changes the ground state's gap. Unless it is said below, a deep level stays put while those edges move, so its depth changes by that edge's shift.", "The charges' crossing (+1/−1) lies 4.92 eV above the valence-band top.", "At a charge of +1, it has 3 Hf at 2.46 to 2.76 Å, 1 Y at 2.67 Å and 5 O at 2.69 to 2.98 Å, where O had 2 Hf at 2.06 to 2.10 Å, 1 Y at 2.30 Å and 5 O at 2.70 to 3.07 Å, and lies 0.3 Å off the site. At a charge of −1, it has 3 Hf at 2.46 to 2.87 Å, 1 Y at 2.67 Å and 5 O at 2.67 to 2.96 Å, where O had 3 Hf at 2.06 to 2.98 Å, 1 Y at 2.30 Å and 5 O at 2.70 to 2.92 Å, and lies 0.3 Å off the site. At a charge of −2, with one unpaired electron and 39% of the atoms' spin on two Hf, it has 3 Hf at 2.45 to 2.95 Å, 5 O at 2.65 to 2.95 Å and 1 Y at 2.67 Å, where O had 3 Hf at 2.06 to 2.98 Å, 1 Y at 2.30 Å and 5 O at 2.70 to 2.92 Å. At a charge of −3, it has 2 Hf at 2.44 to 2.56 Å, 4 O at 2.65 to 2.90 Å and 1 Y at 2.66 Å, where O had 2 Hf at 2.06 to 2.10 Å, 1 Y at 2.30 Å and 4 O at 2.70 to 2.88 Å. At a charge of 0 the defect has the localised electron. 44% of its orbital is on one Hf, with 20% in all on two Y nearby. The Hf's 5 bonds to O, of 1.95 to 2.12 Å, lengthen by between 0.03 and 0.10 Å, and its bond to Cl, of 2.48 Å, lengthens by 0.03 Å.", "The following capture's numbers are only for information, and aren't settled, since the energy of one of its two charges isn't. At a charge of 0 the defect can capture a hole from the valence-band top, which frees 4.77 eV. The atoms then move, by 3.7 amu^½ Å in mass-weighted distance, and give 1.27 eV to phonons, so the emission peaks at 3.51 eV. Of that relaxation, 0.27 eV is the correction for the cell's size, mostly for the ions' polarisation beyond it. The motion and its forces are only those within the cell. By the forces that set off that motion, the phonons' mean energy is 53 meV, and so the Huang–Rhys factor is 24. That makes the band 0.61 eV wide at half its height in the cold, and 0.69 eV at 300 K. The two states' parabolas cross 2.4 eV up, which is the classical barrier to capture without light. Any error in HSE06's gap passes into these energies.", "At a charge of 0 the electron is loosely trapped. In our tests such ones came out up to 1.1 eV deeper than in HSE06, so that charge's energy and levels aren't settled. A charge more negative than −1 would be unusual for this defect, and isn't counted. Its last electrons may be trapped on the host's atoms beside it. Whether a charge more negative than −1 is stable isn't known, since that turns on an energy that this method can't give.", "These numbers aren't settled, and are only for information. The charges that came out stable are +1, 0, −1, −2 and −3. With the Fermi level at the valence-band top, the formation energy came out at 2.52 eV at a charge of 0, 13.05 eV at −2 and 18.58 eV at −3. A localised carrier's energy is from an orbital of the distorted cell without it, and moves with its band edge from r²SCAN to HSE06. Counted from the valence-band top, the runs put the level (+1/0) at 4.77 eV, the level (0/−1) at 5.06 eV, the level (−1/−2) at 5.47 eV and the level (−2/−3) at 5.52 eV.", "Cl₂ and O₂ are taken as no richer than at 1000 K and 1 bar, and all else is at 0 K. With the Fermi level less than 2.25 eV above the valence-band top its energy is below zero, so it would form until it had pushed the Fermi level back.", "Only the nearest neighbours are listed, so longer bonds may be left out. HSE06 often makes so wide a gap too narrow, by a few tenths of an eV or, in the widest, by over 2 eV, so levels may lie further from one edge or both than is given, and one just inside the true gap may be missed. The edges' error also passes into the formation energies of charged states, and of those with a shallow or localised carrier.", "The remaining notes are on the crystal's structure and ground state.", "The crystal lies 10 meV per atom above another structure of this formula, one from our own calculations in space group P-1 too but with its atoms arranged differently."], "on_the_method": {"known_error": "Twenty donors' levels were 0.15 eV from measured ones on average, but the seven deeper than 0.1 eV were 0.4 off and the worst 1.4; formation energies were 0.5 eV off for Schottky and Frenkel pairs, nearly all in halides, and a like calculation of neutral oxygen vacancies was 0.8 eV off."}}, "run_times": {"this_property": ["Our DFT code, r²SCAN single point (38 atoms, 24 k-points): 10 s on 16 vCPUs (AMD EPYC).", "Our DFT code, HSE06 single point with band energies (38 atoms, 12 k-points, bands at 6 k-points): 7.8 min on 16 vCPUs (AMD EPYC).", "Our DFT code, r²SCAN single point with band energies (38 atoms, 50 k-points, bands at 4 k-points): 20 s on 16 vCPUs (Intel Xeon).", "Our DFT code, r²SCAN DFPT Γ-point phonons, permittivity and Born charges with their ground state (38 atoms, 24 k-points, further k-points of its own for the field's response): 3.6 min on 16 vCPUs (AMD EPYC).", "pydefect, finite-size charge corrections, 26 runs: 2 to 5 s each on 4 vCPUs (AMD EPYC), summing to 66 s.", "Its runs, timed or not, include those on the perfect crystal, and any on an element, but not those behind its hull of competing phases."]}}